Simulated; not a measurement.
{"formula": "Zr2Co3Al", "space_group": "P6_3/mmc", "property": "magnetic ground state among collinear orders", "method": {"name": "r²SCAN", "program": "dft", "known_error": "On metals of V to Ni other than oxides and halides in our tests, it told rightly whether a magnet has a net moment or is an antiferromagnet in 82 of 96, made strong magnets' net moments 14% too large on average, and gave moments to 13 of 22 that have no magnetic order. Its competing phases and elements may have used any of our builds. Put on one zero, their energies agreed within 0.13 meV per atom in nine of ten, but about one magnetic run in fifty ended in another state."}, "notes": ["The moments are spins alone, and a site's is that within a sphere whose radius is about 0.4 of its atom's shortest bond.", "Moments that are too large can reverse the polarisation's sign, as they do in iron.", "r²SCAN puts the magnetic metals Cr, Fe and Co too low in energy beside many of their compounds, so one that has been made can seem unstable, most of all where that element is among its competing phases.", "In our tests r²SCAN made most magnetic metals' net moments too large, a few by over half. A weak moment can be several times too large, and even a large one may not be real."], "caution": "Some of these results are doubtful; see the notes after them.", "values": {"magnetic_order": "ferrimagnetic", "kind_of_order_is_decided_in_this_method": true, "net_moment_μB_per_formula_unit": 1.05, "magnetisation_T": 0.14, "site_moments_μB": {"Zr": -0.1, "Co": [1.18, -0.9]}, "spin_polarisation_at_fermi_level_percent": -9, "list_of_orders": [{"order": "the ground state's order (spins opposed in 2/3 of the Co–Co pairs at 2.48 Å, 2/3 at 2.60 Å and 2/3 at 4.17 Å)", "energy_meV_per_magnetic_atom": -13.1}, {"order": "spins opposed in 2/3 of the Co–Co pairs at 2.48 Å, none at 2.60 Å and all at 4.17 Å (0.8 μB on Co)", "energy_meV_per_magnetic_atom": -7.9}, {"order": "spins opposed in 2/3 of the Co–Co pairs at 2.48 Å, none at 2.60 Å and none at 4.17 Å", "energy_meV_per_magnetic_atom": -6.1}, {"order": "spins opposed in 2/3 of the Co–Co pairs at 2.48 Å, 2/3 at 2.60 Å and 1/3 at 4.17 Å (0.4 to 1.0 μB on Co)", "energy_meV_per_magnetic_atom": -3.9}, {"order": "parallel spins (0.6 μB on Co)", "energy_meV_per_magnetic_atom": 0}]}, "structure": {"cell": {"a": 5.085, "c": 7.776}, "sites": [["Zr", "4f", "1/3", "2/3", 0.0605], ["Co", "6h", 0.8293, 0.6586, 0.25], ["Al", "2a", 0, 0, 0]], "relaxed_in": "r²SCAN", "starting_structure": "a calculated one from the Open Quantum Materials Database"}, "ground_state": {"method": "r²SCAN", "program": "dft", "energy_above_hull_meV_per_atom": 117}, "notes_on_the_results": {"notes": ["By their coarse meshes of k-points, the list's energies can be several meV off.", "The polarisation is averaged over about 0.1 eV, and is negative since it favours the minority spin.", "Spins are opposed in 2/3 of the Co–Co pairs at 2.48 Å and in 2/3 at 2.60 Å.", "This is the lowest state found from 19 collinear starts. The list's distances and energies, per Co, are from rougher runs with fewer k-points, on one structure close to the final one. With the two compared states relaxed and with the full k-points, this state lies 13.1 meV per Co below the state without moments. The list leaves out further states, from +0.8 up.", "In its magnetic order, a distortion strains the crystal by up to 2.1% and shifts atoms by up to 0.01 Å, which is averaged out in the structure that is given."]}}